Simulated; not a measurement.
{"formula": "Be2GeSiP4", "space_group": "I-4", "property": "point defect", "of": {"defect": "Be vacancy", "site": ["Be", "2c", 0, 0.5, 0.25]}, "method": {"name": "r²SCAN supercell at one k-point, searched from several starting structures in PBEsol, corrected for its size, and set against HSE06's band edges", "program": "VASP 6.6.1, with our DFT code for the band edges and the permittivity, and pydefect 0.10.1 for the correction", "known_error": "This sort of defect wasn't checked systematically, but donors' levels deeper than 0.1 eV were 0.4 eV from measured ones on average, and anion vacancies' 0.6 eV; formation energies were 0.5 eV off for Schottky and Frenkel pairs, nearly all in halides, and a like calculation of neutral oxygen vacancies was 0.8 eV off."}, "notes": ["At a charge of 0 or above, the vacancy's holes can bond the anions around it in many ways. So further starting structures brought those anions together, or moved one towards the empty site. The most promising new structures, if any, were also relaxed in r²SCAN, and count where it finds them clearly lower. A still lower one isn't ruled out."], "caution": "Some of these results are doubtful; see the notes after them.", "values": {"host_band_gap_eV": 1.58, "stable_charges": [2, -1, -2], "further_charges_may_be_stable": true, "transition_levels": [{"charges": "+2/-1", "above_valence_band_eV": null, "below_conduction_band_eV": null}, {"charges": "-1/-2", "above_valence_band_eV": null, "below_conduction_band_eV": null}], "formation_energy_with_fermi_level_at_valence_band_top_eV": {"+2": 1.76, "+1": 2.35, "-1": null, "-2": 4.06}, "formation_energy_with_fermi_level_in_mid_gap_eV": 2.48, "growth_for_these_energies": {"favours_the_defect": "most", "chemical_potentials_from_elements_at_0_K_eV": {"Be": -1.32}, "in_equilibrium_with": ["elemental P", "solid BeGeP₂ from the Materials Project", "solid GeP from the Materials Project"]}, "opposite_growth": {"chemical_potentials_from_elements_at_0_K_eV": {"Be": -0.15}, "in_equilibrium_with": ["elemental Ge", "solid BeGeP₂ from the Materials Project", "solid Be₃P₂ (structure by analogy)"], "adds_to_formation_energy_eV": 1.17}, "unpaired_electrons": {"+2": 0, "-1": 1, "-2": 0}}, "structure": {"cell": {"a": 5.152, "c": 10.293}, "sites": [["Be", "2a", 0, 0, 0], ["Be", "2c", 0, 0.5, 0.25], ["Ge", "2b", 0, 0, 0.5], ["Si", "2d", 0, 0.5, 0.75], ["P", "8g", 0.2306, 0.2437, 0.1274]], "relaxed_in": "r²SCAN", "starting_structure": "a calculated one from the Open Quantum Materials Database"}, "ground_state": {"method": "r²SCAN", "program": "our DFT code", "energy_above_hull_meV_per_atom": 0, "magnetic_order": "none"}, "notes_on_the_results": {"notes": ["Charges from +2 to −2 were calculated, in a supercell of 48 atoms whose images lie 9.6 Å apart. There, at one mean-value k-point, away from Γ, VASP relaxed 26 defect structures with PBEsol, and then, with r²SCAN, the best at each charge that the defect held. A relaxation stops, often at its first step in the second functional, once it is predicted to gain under 4 meV more in the first or 8 meV in the second, and that gain is counted. One that runs out of steps may have up to 50 meV left. The size correction (after Kumagai and Oba) uses a static permittivity of 10.2 to 10.6 by axis. Of two sites it is on the one that is lowest at a charge of −2, by 0.02 eV in PBEsol. Its other charges were started only there, and on another site its levels may differ.", "Aligned by the mean electrostatic potential, HSE06's valence-band top lies 0.31 eV below r²SCAN's, and its conduction-band bottom 0.16 eV above r²SCAN's, whose gap is 1.11 eV with the supercell's settings. Unless it is said below, a deep level stays put while those edges move, so its depth changes by that edge's shift.", "At a charge of −1 the hole has a wide orbital made of the band's own states, so that hole's energy is counted from the valence-band top, and moves with it from r²SCAN to HSE06. It isn't clear whether one of its orbitals shifts with a band edge from r²SCAN to HSE06, which leaves its level (−1/−2) unsettled.", "At a charge of −2, its 4 nearest P (at first 2.18 Å away) move about 0.05 Å inwards. At a charge of −1, with one unpaired electron and 45% of the atoms' spin on two P, its 4 nearest P (at first 2.18 Å away) move about 0.05 Å inwards. At a charge of +2, one P atom nearby moves 2.1 Å, into the empty site, and then has 3 P at 2.23 Å.", "At a charge of −1 the defect can capture an electron from the conduction-band bottom, which frees 0.81 eV. Its luminescence isn't settled, since its level (−1/−2) turns on whether one of its orbitals moves with a band edge, which is in doubt, so these numbers are only for information. The atoms then move, by 0.8 amu^½ Å in mass-weighted distance, and give 0.15 eV to phonons, so the emission peaks at 0.66 eV. Of that relaxation, 0.04 eV is the correction for the cell's size, mostly for the ions' polarisation beyond it. The motion and its forces are only those within the cell. By the forces that set off that motion, the phonons' mean energy is 47 meV, and so the Huang–Rhys factor is 3.3. That makes the band 0.20 eV wide at half its height in the cold, and 0.23 eV at 300 K. The two states' parabolas cross 0.70 eV up, which is the classical barrier to capture without light. Any error in HSE06's gap passes into these energies.", "With the Fermi level at the valence-band top, Si on Be's site and a distant vacancy of Si together cost 1.1 eV less, so there this vacancy may turn into such a pair.", "These numbers aren't settled, and are only for information. With the Fermi level at the valence-band top, the formation energy came out at 2.98 eV at a charge of 0 and 3.29 eV at −1. Counted from the valence-band top, the runs put the level (+2/−1) at 0.51 eV and the level (−1/−2) at 0.77 eV.", "At a charge of +2 it has in effect become P on Be's site beside a vacancy of P. No barrier to that change was calculated, so a plain vacancy may persist, with other levels. Only the nearest neighbours are listed, so longer bonds may be left out.", "The remaining notes are on the crystal's structure and ground state.", "At its size, the gap in r²SCAN is typically 20 to 40% too narrow, by our tests, and can be under half the real one."]}, "run_times": {"this_property": ["Our DFT code, r²SCAN single point (8 atoms, 75 k-points): 7 s on 4 vCPUs (AMD EPYC).", "Our DFT code, HSE06 single point with band energies (8 atoms, 128 k-points, bands at 2 k-points): 36 s on 16 vCPUs (AMD EPYC).", "Our DFT code, r²SCAN single point with band energies (8 atoms, 128 k-points, bands at 4 k-points): 7 s on 4 vCPUs (AMD EPYC).", "Our DFT code, r²SCAN DFPT Γ-point phonons, permittivity and Born charges with their ground state (8 atoms, 128 k-points, 432-point k-mesh for the density and further k-points of its own for the field's response): 24 s on 16 vCPUs (AMD EPYC).", "pydefect, finite-size charge corrections, 24 runs: 2 to 4 s each on 4 vCPUs, summing to 63 s.", "Its runs, timed or not, include those on the perfect crystal, and any on an element, but not those behind its hull of competing phases."]}}